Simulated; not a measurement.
{"formula": "InGaBr4", "space_group": "P2/c", "property": "spin–orbit splittings at the band edges", "method": {"name": "r²SCAN with spin–orbit coupling", "program": "dft", "known_error": "In our tests on 11 semiconductors with no atom heavier than tellurium, r²SCAN's split-off energies were typically 5% under the measured ones (in Carrier and Wei, arXiv:cond-mat/0403409), while its gaps are usually too narrow, and its spin splittings have had only one test against measurement (Sakano et al., arXiv:1205.3005)."}, "notes": ["The bands, and so the gap, were made self-consistent with spin–orbit coupling, with no atom moved.", "The crystal has an inversion, which with time reversal keeps every level twofold, so no band's spins are split.", "Coordinates of k are in the reciprocal axes of the conventional cell.", "The remaining notes are on the crystal's structure and ground state.", "The gap of a halide in r²SCAN+rVV10 is typically 25 to 35% too narrow, by our tests."], "values": {"r²SCAN_gap_without_the_coupling_eV": 2.98, "r²SCAN_gap_with_the_coupling_eV": 2.97, "valence_top_at": "Γ", "conduction_bottom_at": "near k = (0.29, 0, 0)", "valence_spin_splitting_meV": 0, "valence_spin_splitting_coefficient_α_eV_Å": 0, "conduction_spin_splitting_meV": 0, "conduction_spin_splitting_coefficient_α_eV_Å": 0}, "structure": {"cell": {"a": 8.679, "b": 7.332, "c": 13.027, "beta": 106.3}, "sites": [["In", "2e", 0, 0.0888, 0.25], ["In", "2f", 0.5, 0.6211, 0.25], ["Ga", "4g", 0.2843, 0.2127, 0.047], ["Br", "4g", 0.1531, 0.4267, 0.1264], ["Br", "4g", 0.1993, 0.2622, 0.8612], ["Br", "4g", 0.21, 0.0798, 0.5858], ["Br", "4g", 0.4394, 0.2598, 0.3921]], "relaxed_in": "r²SCAN+rVV10", "starting_structure": "a calculated one from the Materials Project"}, "ground_state": {"method": "r²SCAN+rVV10", "program": "dft", "energy_above_hull_meV_per_atom": 0, "magnetic_order": "none"}, "notes_on_the_results": {"notes": ["Without the coupling, neither edge is a threefold level that lies clear of the other bands, so no split-off energy is given."]}, "run_times": {"this_property": ["r²SCAN single point (24 atoms, 12 k-points): 14 s on 4 vCPUs (AMD EPYC).", "r²SCAN single point (24 atoms, 60 k-points): 13 s on 16 vCPUs (AMD EPYC).", "r²SCAN single point with band energies, 2 runs (24 atoms, 12 k-points): 12 s (bands at 17 k-points) and 27 s (bands at 59 k-points) on 16 vCPUs (AMD EPYC).", "r²SCAN+SOC single point with band energies (24 atoms, 12 k-points, with a search for the band edges over many further k-points): 36 s on 16 vCPUs (AMD EPYC).", "Together these used 24 vCPU-minutes."]}}